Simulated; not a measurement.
{"formula": "CdZnGe2As4", "space_group": "I-4", "property": "surface energy and band edges", "of": {"face": "(1 1 0)", "terminations": ["CdGeAs2, with As at 1.95 Å beneath it as cut", "As, with ZnGe at 0.11 Å beneath it as cut"]}, "method": {"name": "r²SCAN on a slab, with HSE06 for the band edges that are marked so", "program": "dft", "known_error": "In our tests on ten faces, ionisation energies were on average 0.4 eV off in HSE06 and 0.8 in r²SCAN, and up to 1.1 and 1.7 too low (MgO), and seven faces' affinities 0.3 and 0.4 eV off on average, and up to 0.9 and 1.2; the surface energy is untested."}, "notes": ["The cut breaks 4.3 Ge–As (2.44 to 2.45 Å), 2.2 Cd–As (2.61 Å) and 2.2 Zn–As (2.48 Å) bonds per nm², for the two new faces together.", "The slab's two sides differ, so its energy and stress are their means, and any pair of numbers is in the order of the terminations.", "The slab is bare and stoichiometric. A learned potential (PET-OMat) chose its cut and starting positions, from which r²SCAN relaxed it, with its middle held. A reconstruction may have been missed."], "caution": "The crystal's structure or ground state is in some doubt; see the notes after the results.", "structure": {"cell": {"a": 5.818, "c": 11.29}, "sites": [["Cd", "2a", 0, 0, 0], ["Zn", "2c", 0, 0.5, 0.25], ["Ge", "2b", 0, 0, 0.5], ["Ge", "2d", 0, 0.5, 0.75], ["As", "8g", 0.2352, 0.2386, 0.6298]], "relaxed_in": "r²SCAN", "starting_structure": "a calculated one from the Open Quantum Materials Database", "slab": {"atoms": 40, "thickness_A": 20.6, "surface_cell": {"a": 6.98, "b": 6.98, "gamma": 107.8}}}, "values": {"mean_surface_energy_J_per_m2": 0.63, "ionisation_energy_eV": [5.0, 5.1], "electron_affinity_eV": [4.68, 4.77], "ionisation_energy_hse06_eV": [5.17, 5.27], "electron_affinity_hse06_eV": [4.46, 4.55], "mean_tensile_surface_stress_averaged_over_directions_N_per_m": 0.8, "outer_atoms_move_out_from_slab_middle_A": [{"As": {"least": 0.06, "greatest": 0.3}, "Cd": -0.39, "Ge": -0.49}, {"As": 0.41}]}, "ground_state": {"method": "r²SCAN", "program": "dft", "energy_above_hull_meV_per_atom": 10, "magnetic_order": "none"}, "notes_on_the_results": {"notes": ["The remaining notes are on the crystal's structure and ground state.", "In r²SCAN, a gap as narrow as this crystal's is often half the real one, or less."]}, "run_times": {"this_property": ["The learned potential PET-OMat, first guess at the structure, which DFT may not use (8 atoms): 8 s on 4 vCPUs (AMD EPYC).", "The learned potential PET-OMat, screening and relaxations of candidate slabs, 3 runs (at most 128 atoms): from 53 s (1 face) to 3.6 min (14 faces) on 16 vCPUs, summing to 5.7 min.", "r²SCAN relaxation in a fixed cell (32 atoms, 8 k-points, cell with vacuum, 5 steps): 1.8 min on 4 vCPUs (Intel Xeon Platinum 8488C).", "r²SCAN single point (32 atoms, 15 k-points, cell with vacuum): 28 s on 16 vCPUs (AMD EPYC).", "r²SCAN single point, 2 runs (8 atoms): 18 s (180 k-points) and 21 s (225 k-points) on 4 vCPUs (AMD EPYC).", "r²SCAN relaxation in a fixed cell, 7 runs (cell with vacuum): from 36 s (24 atoms, 16 k-points, 6 steps) to 1.9 min (64 atoms, 8 k-points, 7 steps) on 16 vCPUs (AMD EPYC), summing to 9.7 min.", "r²SCAN single point, 20 runs: from 16 s (16 atoms, 90 k-points) to 3.0 min (64 atoms, 50 k-points, cell with vacuum) on 16 vCPUs (AMD EPYC), summing to 22 min.", "r²SCAN single point, 3 runs: from 29 s (8 atoms, 150 k-points) to 41 s (32 atoms, 6 k-points, cell with vacuum) on 4 vCPUs (AMD EPYC), summing to 1.8 min.", "r²SCAN single point with band energies, 4 runs (cell with vacuum): from 86 s (40 atoms, 25 k-points, bands at 20 k-points) to 3.6 min (64 atoms, 15 k-points, bands at 22 k-points) on 16 vCPUs (AMD EPYC), summing to 10 min.", "r²SCAN single point with band energies, 2 runs (8 atoms, bands at 1 k-point): 9 s (5×5×5 k-mesh) and 10 s (75 k-points) on 4 vCPUs (AMD EPYC).", "HSE06 single point with band energies (8 atoms, 75 k-points, bands at 1 k-point): 22 s on 16 vCPUs (AMD EPYC).", "HSE06 single point, 4 runs (cell with vacuum): from 78 s (24 atoms, 9 k-points) to 4.3 min (48 atoms, 6 k-points) on 16 vCPUs (AMD EPYC), summing to 11 min.", "Together these used 16 vCPU-hours.", "These runs were for 5 cuts of its faces together."]}}